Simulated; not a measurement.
{"molecule": "Ru(allyl)I(CO)", "what": "How (allyl)(carbonyl)iodoruthenium ionises, takes up an electron and breaks into ions, in the gas", "formula": "C4H5IORu", "ligands": {"allyl": "allyl", "CO": "carbonyl"}, "about": "Each species is calculated as one molecule in vacuum, in its lowest form found. Molecules are chosen to fill series, and some have never been made.", "series": ["The ions of Ru(allyl)(CO)X, in the gas", "The ions of Ru(allyl)I(CO)ₙ, in the gas", "Ions by the loss of allyl from Ru(allyl)(CO)X, in the gas", "Ions by the loss of allyl from Ru(allyl)I(CO)ₙ, in the gas", "Ions by the loss of X from Ru(allyl)(CO)X, in the gas", "Ions by the loss of I from Ru(allyl)I(CO)ₙ, in the gas", "Ions by the loss of CO from Ru(allyl)(CO)X, in the gas", "Ions by the loss of CO from Ru(allyl)I(CO)ₙ, in the gas"], "method": {"program": "PySCF 2.15.1, with density fitting. Our own code converges most of its orbitals, by direct minimisation, moves the atoms, and does some of its sums in a faster order.", "structures": "Relaxed in ωB97X-D3(BJ) and def2-TZVP (def2-SVP on C and H past 12 atoms), with core potentials beyond Kr, and with diffuse s and p functions for an anion. Differences of its forces gave the harmonic vibrations. Hirshfeld's charges and spins rest on spherical, spin-restricted Hartree–Fock atoms in their ground configurations, with fractional fillings.", "search": "A neutral's shapes, conformers and spins were searched with the learned potential OrbMol-v2, and then with DFT. Each ion was relaxed in its likely spins, first in def2-SVP, from the neutral's structure, from forms that the potential proposed and, with up to 8 atoms, from stretched and bent ones. It's the lowest form that any start reached, even if its bonds changed. Other isomers weren't searched for, and may lie lower.", "energies": "Differences of single points on those structures, with all electrons and scalar relativity (X2C), in x2c-TZVPPall with diffuse s, p and d functions (on H, x2c-TZVPall with a diffuse s). Each electronic state is the lowest found in ωB97X-D3(BJ), and the other methods start from it. Open shells are unrestricted, and so is a singlet where that was found to lower it. The main method is ωB97M-V, whose VV10 term is added after convergence, and B2GP-PLYP is a double hybrid. Each species has the spin that is lowest in ωB97M-V, unless all three other functionals put another lower. PBE0, and r²SCAN more so, tend to spread a hole or an extra electron too widely, which makes such ions too stable. An anion counts only if it holds its electron, in ωB97M-V and at its own structure, since the energy of one that doesn't depends on the basis.", "CCSD(T)": "On BHandHLYP's determinant of the same state, in x2c-QZVPPall with diffuse s to f functions (on H, x2c-TZVPPall with diffuse s and p). The empty orbitals are cut to the natural ones with fillings over about 10⁻⁴, and MP2 adds the rest. The valence is correlated, with the outer core of groups 1 to 12 and the filled d shell of groups 13 and 14. It isn't extrapolated to a complete basis.", "shared_terms": "Every method's value includes the same spin–orbit shift, from two-component X2C with Boettger's screening, in a split-valence basis, with 30% exact and 70% non-collinear Slater exchange, whose spin part is scaled where a transition metal's spin would otherwise change. In tests that scaling itself lowered a state by up to 0.14 eV (2% of an ionisation energy), and which states had it isn't recorded. The shift can also miss much of a degenerate level's lowering, which matters most in small radicals of heavy metals. Adiabatic values and thresholds are for 0 K, with the same unscaled zero-point energies. Vertical ones have none. An affinity is positive where the anion lies below the neutral.", "neutrals_whose_search_was_refined_in_PBE0-D3(BJ)_in_dft": ["allyl", "Ru(allyl)(CO)", "CO"]}, "checks_against_measurements": ["On 24 measured vertical ionisation energies of transition metals' compounds (d⁰ and d¹⁰ halides and oxides, metallocenes and two carbonyls), ωB97M-V is off by a mean of 0.22 eV (2.3%), which passes the limit of 5% that was set beforehand, as do its trends. It had no case like this one, so this counts as unchecked.", "On 23 measured adiabatic ionisation energies of transition metals' compounds (small oxides, carbonyls, Cp compounds and three monofluorides), ωB97M-V is off by a mean of 0.22 eV (2.9%), which passes the limit of 5% that was set beforehand, as do its trends. It had no case like this one, so this counts as unchecked.", "On 36 measured adiabatic electron affinities of transition metals' compounds (mostly oxides and carbonyls, with only two halides), ωB97M-V is off by a mean of 0.20 eV (9.8%), which passes the limit of 12% that was set beforehand, as do its trends. It had no case like this one, so this counts as unchecked.", "On 14 measured vertical detachment energies (two thirds of them of metal halides' closed-shell anions), ωB97M-V is off by a mean of 0.13 eV (2.7%), but that is too few to judge. It gave no value for 1 more. Its mean signed error is -2.0%, and its largest is 0.22 eV. Its differences between related molecules are 17% off, and 5 of the 5 that are clearly not zero have the right sign. The other methods' mean errors are PBE0-D3(BJ) 11.1% on 14, r²SCAN-D4 15.0% on 14, B2GP-PLYP-D3(BJ) 5.4% on 14, CCSD(T) 1.2% on 14.", "On 16 measured thresholds of dissociative ionisation (of halomethanes, three hydrides and three carbonyls), ωB97M-V is off by a mean of 0.25 eV (2.1%), which passes the limit of 3% that was set beforehand, as do its trends. It had no case like this one, so this counts as unchecked.", "Vertical affinities and the other thresholds have no check of their own."], "check_of_the_search": "120 of these molecules, of up to 25 atoms, were drawn at random and calculated again from other starts, with twice the search. Of 63 main-group ones, 59 kept their ionisation energies and adiabatic affinity within 0.05 eV (about 0.5% of an ionisation energy), and in 1 a value changed by over 0.2 eV or only one search found the ion. Of 57 with a transition metal, 54 kept their ionisation energies and adiabatic affinity within 0.05 eV (about 0.5% of an ionisation energy), and in none a value changed by over 0.2 eV or only one search found the ion.", "check_in_a_second_code": "Psi4 1.11 repeated ωB97M-V's single points for 56 small molecules drawn at random, from its own first guess and with no search for the electronic state. Of 99 adiabatic ionisation energies and affinities, 88 agree within 0.02 eV (about 0.2% of an ionisation energy, or 1% of an affinity), and 9 differ by over 0.1 eV. In 8 of those Psi4's total energies are the higher, as they would be if it stopped in a higher state. The median difference is 0.3 meV. ", "doubts": ["ωB97X-D3(BJ)'s bonds from iodine to heavy atoms are often 1 to 2% shorter than PBE0-D3(BJ)'s, and probably too short and stiff. We estimate that this lowers every method's vertical affinity and detachment energy by about 0.05 eV for each iodine, and by up to 0.3 eV (10 to 17%) in SnI4.", "Some of these results are doubtful; see the notes after them."], "ionisation": {"vertical_ionisation_energy": {"eV": {"ωB97M-V": 8.34, "PBE0-D3(BJ)": 8.22, "r²SCAN-D4": 8.15, "B2GP-PLYP-D3(BJ)": 8.42, "CCSD(T)": 8.42}, "agreement": "They agree on its sign, and span 0.27 eV (3% of ωB97M-V's).", "of_which_eV": {"spin–orbit": -0.03}}, "adiabatic_ionisation_energy": {"eV": {"ωB97M-V": 7.99, "PBE0-D3(BJ)": 7.94, "r²SCAN-D4": 7.93, "B2GP-PLYP-D3(BJ)": 8.11, "CCSD(T)": 8.09}, "agreement": "They agree on its sign, and span 0.18 eV (2% of ωB97M-V's).", "of_which_eV": {"zero-point": 0.01, "spin–orbit": -0.04}}, "the_ion's_relaxation_from_the_neutral's_structure_in_ωB97M-V_eV": -0.34, "the_orbital_that_is_emptied_in_ωB97M-V": {"percent_on": {"Ru 4d": 74, "I 5p": 12, "C 2p": 6, "Ru 5s": 5}, "rms_radius_Å": 1.5, "without_that_electron_it_is_a": "doublet"}}, "attachment": {"vertical_electron_affinity": {"eV": {"ωB97M-V": 0.98, "PBE0-D3(BJ)": 0.96, "r²SCAN-D4": 0.92, "B2GP-PLYP-D3(BJ)": 0.9, "CCSD(T)": 0.92}, "agreement": "They agree on its sign, and span 0.08 eV (8% of ωB97M-V's).", "of_which_eV": {"spin–orbit": 0.06}}, "adiabatic_electron_affinity": {"eV": {"ωB97M-V": 2.0, "PBE0-D3(BJ)": 1.91, "r²SCAN-D4": 1.83, "B2GP-PLYP-D3(BJ)": 1.81, "CCSD(T)": 1.84}, "agreement": "They agree on its sign, and span 0.19 eV (9% of ωB97M-V's).", "of_which_eV": {"zero-point": 0.07, "spin–orbit": 0.0}}, "anion's_vertical_detachment_energy": {"eV": {"ωB97M-V": 2.88, "PBE0-D3(BJ)": 2.81, "r²SCAN-D4": 2.8, "B2GP-PLYP-D3(BJ)": 3.09, "CCSD(T)": 2.95}, "agreement": "They agree on its sign, and span 0.29 eV (10% of ωB97M-V's).", "of_which_eV": {"spin–orbit": -0.07}}, "the_ion's_relaxation_from_the_neutral's_structure_in_ωB97M-V_eV": -1.0, "the_extra_electron's_orbital_in_the_relaxed_anion_in_ωB97M-V": {"percent_on": {"Ru 4d": 77, "I 5p": 11, "C 2p": 7}, "rms_radius_Å": 1.6, "without_that_electron_it_is_a": "triplet"}}, "breaking": {"a_threshold_is": "The least energy that an electron has to bring, for two parts at rest in their lowest forms. An ion can appear later than that, since no barrier or rate of breaking is calculated, and attachment happens only at the molecule's resonances, which aren't calculated either. A negative threshold means that the step gives out energy. To break a bond into neutrals or an ion pair, an electron usually has to excite the molecule first, which can take several eV more than the energy given. Only the breaks that are listed were calculated, and another, such as one within a ligand or the loss of H2 or HX, may need less.", "breaks": [{"parts": [{"species": "RuI(CO)", "name": "carbonyliodoruthenium", "spins": {"RuI(CO)": "quartet", "RuI(CO)⁺": "triplet", "RuI(CO)⁻": "triplet"}, "in_ωB97M-V_eV": {"adiabatic ionisation energy": 8.1, "adiabatic electron affinity": 2.58}}, {"species": "allyl", "name": "allyl radical", "spins": {"allyl": "doublet", "allyl⁺": "singlet", "allyl⁻": "singlet"}, "in_ωB97M-V_eV": {"adiabatic ionisation energy": 8.01, "adiabatic electron affinity": 0.49}}], "thresholds": [{"bond dissociation energy at 0 K": "Ru(allyl)I(CO) → RuI(CO) + allyl", "eV": {"ωB97M-V": 3.16, "PBE0-D3(BJ)": 3.22, "r²SCAN-D4": 3.36, "B2GP-PLYP-D3(BJ)": 3.75, "CCSD(T)": 3.53}, "agreement": "They agree on its sign, and span 0.59 eV (19% of ωB97M-V's).", "of_which_eV": {"zero-point": -0.18, "spin–orbit": -0.01}}, {"dissociative ionisation": "e⁻ + Ru(allyl)I(CO) → RuI(CO)⁺ + allyl + 2 e⁻", "eV": {"ωB97M-V": 11.27, "PBE0-D3(BJ)": 11.31, "r²SCAN-D4": 11.36, "B2GP-PLYP-D3(BJ)": 11.83, "CCSD(T)": 11.63}, "agreement": "They agree on its sign, and span 0.56 eV (5% of ωB97M-V's).", "of_which_eV": {"zero-point": -0.16, "spin–orbit": -0.06}, "dissociation_energy_of_Ru(allyl)I(CO)⁺_into_these_in_ωB97M-V_eV": 3.28}, {"dissociative ionisation": "e⁻ + Ru(allyl)I(CO) → RuI(CO) + allyl⁺ + 2 e⁻", "eV": {"ωB97M-V": 11.17, "PBE0-D3(BJ)": 11.4, "r²SCAN-D4": 11.67, "B2GP-PLYP-D3(BJ)": 11.73, "CCSD(T)": 11.62}, "agreement": "They agree on its sign, and span 0.56 eV (5% of ωB97M-V's).", "of_which_eV": {"zero-point": -0.12, "spin–orbit": -0.01}, "dissociation_energy_of_Ru(allyl)I(CO)⁺_into_these_in_ωB97M-V_eV": 3.18}, {"dissociative attachment": "e⁻ + Ru(allyl)I(CO) → RuI(CO)⁻ + allyl", "eV": {"ωB97M-V": 0.58, "PBE0-D3(BJ)": 0.62, "r²SCAN-D4": 0.64, "B2GP-PLYP-D3(BJ)": 0.92, "CCSD(T)": 0.86}, "agreement": "They agree on its sign, and span 0.34 eV (59% of ωB97M-V's).", "of_which_eV": {"zero-point": -0.18, "spin–orbit": -0.02}, "dissociation_energy_of_Ru(allyl)I(CO)⁻_into_these_in_ωB97M-V_eV": 2.58}, {"dissociative attachment": "e⁻ + Ru(allyl)I(CO) → RuI(CO) + allyl⁻", "eV": {"ωB97M-V": 2.68, "PBE0-D3(BJ)": 2.81, "r²SCAN-D4": 3.02, "B2GP-PLYP-D3(BJ)": 3.29, "CCSD(T)": 3.05}, "agreement": "They agree on its sign, and span 0.61 eV (23% of ωB97M-V's).", "of_which_eV": {"zero-point": -0.26, "spin–orbit": -0.01}, "dissociation_energy_of_Ru(allyl)I(CO)⁻_into_these_in_ωB97M-V_eV": 4.67}, {"ion pair": "e⁻ + Ru(allyl)I(CO) → RuI(CO)⁻ + allyl⁺ + e⁻", "eV": {"ωB97M-V": 8.59, "PBE0-D3(BJ)": 8.81, "r²SCAN-D4": 8.95, "B2GP-PLYP-D3(BJ)": 8.89, "CCSD(T)": 8.95}, "agreement": "They agree on its sign, and span 0.36 eV (4% of ωB97M-V's).", "of_which_eV": {"zero-point": -0.12, "spin–orbit": -0.02}}]}, {"parts": [{"species": "Ru(allyl)(CO)", "name": "(allyl)(carbonyl)ruthenium", "spins": {"Ru(allyl)(CO)": "doublet", "Ru(allyl)(CO)⁺": "singlet", "Ru(allyl)(CO)⁻": "singlet"}, "in_ωB97M-V_eV": {"adiabatic ionisation energy": 6.96, "adiabatic electron affinity": 0.83}}, {"species": "I", "name": "iodine atom", "spins": {"I": "doublet", "I⁺": "triplet", "I⁻": "singlet"}, "in_ωB97M-V_eV": {"adiabatic ionisation energy": 10.32, "adiabatic electron affinity": 2.92}}], "thresholds": [{"bond dissociation energy at 0 K": "Ru(allyl)I(CO) → Ru(allyl)(CO) + I", "eV": {"ωB97M-V": 2.7, "PBE0-D3(BJ)": 2.92, "r²SCAN-D4": 3.05, "B2GP-PLYP-D3(BJ)": 3.13, "CCSD(T)": 3.02}, "agreement": "They agree on its sign, and span 0.43 eV (16% of ωB97M-V's).", "of_which_eV": {"zero-point": -0.06, "spin–orbit": -0.29}}, {"dissociative ionisation": "e⁻ + Ru(allyl)I(CO) → Ru(allyl)(CO)⁺ + I + 2 e⁻", "eV": {"ωB97M-V": 9.67, "PBE0-D3(BJ)": 9.93, "r²SCAN-D4": 10.07, "B2GP-PLYP-D3(BJ)": 10.09, "CCSD(T)": 9.94}, "agreement": "They agree on its sign, and span 0.42 eV (4% of ωB97M-V's).", "of_which_eV": {"zero-point": -0.02, "spin–orbit": -0.28}, "dissociation_energy_of_Ru(allyl)I(CO)⁺_into_these_in_ωB97M-V_eV": 1.67}, {"dissociative ionisation": "e⁻ + Ru(allyl)I(CO) → Ru(allyl)(CO) + I⁺ + 2 e⁻", "eV": {"ωB97M-V": 13.03, "PBE0-D3(BJ)": 13.28, "r²SCAN-D4": 13.44, "B2GP-PLYP-D3(BJ)": 13.4, "CCSD(T)": 13.28}, "agreement": "They agree on its sign, and span 0.41 eV (3% of ωB97M-V's).", "of_which_eV": {"zero-point": -0.06, "spin–orbit": -0.5}, "dissociation_energy_of_Ru(allyl)I(CO)⁺_into_these_in_ωB97M-V_eV": 5.03}, {"dissociative attachment": "e⁻ + Ru(allyl)I(CO) → Ru(allyl)(CO)⁻ + I", "eV": {"ωB97M-V": 1.87, "PBE0-D3(BJ)": 1.98, "r²SCAN-D4": 1.97, "B2GP-PLYP-D3(BJ)": 1.71, "CCSD(T)": 1.75}, "agreement": "They agree on its sign, and span 0.27 eV (14% of ωB97M-V's).", "of_which_eV": {"zero-point": -0.11, "spin–orbit": -0.28}, "dissociation_energy_of_Ru(allyl)I(CO)⁻_into_these_in_ωB97M-V_eV": 3.87}, {"dissociative attachment": "e⁻ + Ru(allyl)I(CO) → Ru(allyl)(CO) + I⁻", "eV": {"ωB97M-V": -0.22, "PBE0-D3(BJ)": -0.05, "r²SCAN-D4": 0.05, "B2GP-PLYP-D3(BJ)": 0.22, "CCSD(T)": 0.08}, "agreement": "They disagree on its sign, and span 0.44 eV (200% of ωB97M-V's).", "of_which_eV": {"zero-point": -0.06, "spin–orbit": 0.02}, "dissociation_energy_of_Ru(allyl)I(CO)⁻_into_these_in_ωB97M-V_eV": 1.77}, {"ion pair": "e⁻ + Ru(allyl)I(CO) → Ru(allyl)(CO)⁺ + I⁻ + e⁻", "eV": {"ωB97M-V": 6.74, "PBE0-D3(BJ)": 6.96, "r²SCAN-D4": 7.06, "B2GP-PLYP-D3(BJ)": 7.18, "CCSD(T)": 7.0}, "agreement": "They agree on its sign, and span 0.44 eV (7% of ωB97M-V's).", "of_which_eV": {"zero-point": -0.02, "spin–orbit": 0.02}}]}, {"parts": [{"species": "Ru(allyl)I", "name": "(allyl)iodoruthenium", "spins": {"Ru(allyl)I": "triplet", "Ru(allyl)I⁺": "doublet", "Ru(allyl)I⁻": "doublet"}, "in_ωB97M-V_eV": {"adiabatic ionisation energy": 7.83, "adiabatic electron affinity": 1.93}}, {"species": "CO", "name": "carbon monoxide", "spins": {"CO": "singlet", "CO⁺": "doublet"}, "in_ωB97M-V_eV": {"adiabatic ionisation energy": 14.21}, "notes": ["No form of CO⁻ was found that holds its electron and lies less than 1 eV above CO, in ωB97X-D3(BJ) and without zero-point energy."]}], "thresholds": [{"bond dissociation energy at 0 K": "Ru(allyl)I(CO) → Ru(allyl)I + CO", "eV": {"ωB97M-V": 1.79, "PBE0-D3(BJ)": 2.14, "r²SCAN-D4": 2.39, "B2GP-PLYP-D3(BJ)": 2.42, "CCSD(T)": 2.13}, "agreement": "They agree on its sign, and span 0.63 eV (35% of ωB97M-V's).", "of_which_eV": {"zero-point": -0.13, "spin–orbit": -0.02}}, {"dissociative ionisation": "e⁻ + Ru(allyl)I(CO) → Ru(allyl)I⁺ + CO + 2 e⁻", "eV": {"ωB97M-V": 9.63, "PBE0-D3(BJ)": 9.93, "r²SCAN-D4": 10.1, "B2GP-PLYP-D3(BJ)": 10.07, "CCSD(T)": 9.87}, "agreement": "They agree on its sign, and span 0.47 eV (5% of ωB97M-V's).", "of_which_eV": {"zero-point": -0.1, "spin–orbit": -0.04}, "dissociation_energy_of_Ru(allyl)I(CO)⁺_into_these_in_ωB97M-V_eV": 1.63}, {"dissociative ionisation": "e⁻ + Ru(allyl)I(CO) → Ru(allyl)I + CO⁺ + 2 e⁻", "eV": {"ωB97M-V": 16.01, "PBE0-D3(BJ)": 16.12, "r²SCAN-D4": 16.23, "B2GP-PLYP-D3(BJ)": 16.45, "CCSD(T)": 16.13}, "agreement": "They agree on its sign, and span 0.44 eV (3% of ωB97M-V's).", "of_which_eV": {"zero-point": -0.13, "spin–orbit": -0.02}, "dissociation_energy_of_Ru(allyl)I(CO)⁺_into_these_in_ωB97M-V_eV": 8.02}, {"dissociative attachment": "e⁻ + Ru(allyl)I(CO) → Ru(allyl)I⁻ + CO", "eV": {"ωB97M-V": -0.13, "PBE0-D3(BJ)": 0.34, "r²SCAN-D4": 0.61, "B2GP-PLYP-D3(BJ)": 0.43, "CCSD(T)": 0.14}, "agreement": "They disagree on its sign, and span 0.74 eV (569% of ωB97M-V's).", "of_which_eV": {"zero-point": -0.17, "spin–orbit": -0.02}, "dissociation_energy_of_Ru(allyl)I(CO)⁻_into_these_in_ωB97M-V_eV": 1.86}, {"ion pair": "e⁻ + Ru(allyl)I(CO) → Ru(allyl)I⁻ + CO⁺ + e⁻", "eV": {"ωB97M-V": 14.08, "PBE0-D3(BJ)": 14.32, "r²SCAN-D4": 14.45, "B2GP-PLYP-D3(BJ)": 14.45, "CCSD(T)": 14.14}, "agreement": "They agree on its sign, and span 0.37 eV (3% of ωB97M-V's).", "of_which_eV": {"zero-point": -0.17, "spin–orbit": -0.02}}]}], "notes": ["In ωB97M-V the lowest dissociative ionisation here is e⁻ + Ru(allyl)I(CO) → Ru(allyl)I⁺ + CO + 2 e⁻, at 9.63 eV. Another is lower in r²SCAN-D4.", "In ωB97M-V the lowest dissociative attachment here is e⁻ + Ru(allyl)I(CO) → Ru(allyl)(CO) + I⁻, at -0.22 eV. It's the lowest in the other methods too."]}, "structures": [{"species": "Ru(allyl)I(CO)", "spin": "singlet", "spins_relaxed": ["singlet", "triplet", "quintet"], "starts_relaxed": {"by the learned potential": 54, "by DFT": 6}, "in_ωB97X-D3(BJ)": {"parts": [{"part": "Ru", "count": 1, "Hirshfeld_charge_e": 0.34}, {"part": "allyl", "count": 1, "distances_Å": {"Ru–C": [2.105, 2.105, 2.139]}, "Hirshfeld_charge_e": -0.02}, {"part": "I", "count": 1, "distances_Å": {"Ru–I": 2.546}, "Hirshfeld_charge_e": -0.25}, {"part": "CO", "count": 1, "distances_Å": {"Ru–C": 1.788}, "Hirshfeld_charge_e": -0.07}], "angles_degrees": {"C–Ru–I": [100], "C–Ru–allyl": [97], "I–Ru–allyl": [163]}, "zero_point_energy_eV": 2.216, "atoms_Å": "Ru 0.000 0.000 0.000; C 0.200 -0.621 2.002; C 1.416 -0.891 1.332; C 1.343 -1.616 0.119; H 0.184 0.092 2.817; H -0.557 -1.404 2.065; H 2.302 -0.309 1.562; H 0.666 -2.469 0.051; H 2.213 -1.674 -0.524; I -1.818 0.846 -1.568; C 1.125 1.389 -0.050; O 1.860 2.268 -0.065"}}, {"species": "Ru(allyl)I(CO)⁺", "spin": "doublet", "⟨S²⟩_in_ωB97M-V": 0.76, "spins_relaxed": ["doublet", "quartet"], "starts_relaxed": {"by the learned potential": 31, "by DFT": 4}, "in_ωB97X-D3(BJ)": {"parts": [{"part": "Ru", "count": 1, "Hirshfeld_charge_e": 0.53, "Hirshfeld_spin": 0.71}, {"part": "allyl", "count": 1, "distances_Å": {"Ru–C": [2.094, 2.204, 2.233]}, "Hirshfeld_charge_e": 0.3, "Hirshfeld_spin": 0.02}, {"part": "I", "count": 1, "distances_Å": {"Ru–I": 2.476}, "Hirshfeld_charge_e": 0.08, "Hirshfeld_spin": 0.27}, {"part": "CO", "count": 1, "distances_Å": {"Ru–C": 1.836}, "Hirshfeld_charge_e": 0.09, "Hirshfeld_spin": 0.0}], "angles_degrees": {"C–Ru–I": [91], "C–Ru–allyl": [99], "I–Ru–allyl": [142]}, "zero_point_energy_eV": 2.222, "atoms_Å": "Ru 0.000 0.000 0.000; C 0.877 0.592 1.807; C 1.340 -0.747 1.582; C 0.354 -1.703 1.400; H 1.588 1.409 1.782; H 0.028 0.745 2.472; H 2.370 -0.944 1.307; H -0.604 -1.602 1.913; H 0.589 -2.686 1.006; I -1.305 1.903 -0.897; C 1.483 0.544 -0.937; O 2.412 0.887 -1.478"}}, {"species": "Ru(allyl)I(CO)⁻", "spin": "doublet", "⟨S²⟩_in_ωB97M-V": 0.76, "spins_relaxed": ["doublet", "quartet"], "starts_relaxed": {"by the learned potential": 28, "by DFT": 4}, "in_ωB97X-D3(BJ)": {"parts": [{"part": "Ru", "count": 1, "Hirshfeld_charge_e": 0.2, "Hirshfeld_spin": 0.99}, {"part": "allyl", "count": 1, "distances_Å": {"Ru–C": [2.123, 2.137, 2.228]}, "Hirshfeld_charge_e": -0.41, "Hirshfeld_spin": 0.03}, {"part": "I", "count": 1, "distances_Å": {"Ru–I": 2.69}, "Hirshfeld_charge_e": -0.5, "Hirshfeld_spin": 0.01}, {"part": "CO", "count": 1, "distances_Å": {"Ru–C": 1.847}, "Hirshfeld_charge_e": -0.29, "Hirshfeld_spin": -0.02}], "angles_degrees": {"C–Ru–I": [98], "C–Ru–allyl": [130], "I–Ru–allyl": [131]}, "zero_point_energy_eV": 2.149, "atoms_Å": "Ru 0.000 0.000 0.000; C -1.372 -1.254 -1.228; C -1.150 0.025 -1.785; C 0.177 0.439 -2.084; H -2.361 -1.521 -0.874; H -0.740 -2.088 -1.528; H -1.950 0.762 -1.786; H 0.345 1.449 -2.443; H 0.876 -0.301 -2.480; I -0.320 -1.313 2.325; C 1.125 1.335 0.603; O 1.801 2.229 0.905"}}], "notes_on_the_results": {"doubts": ["ωB97M-V is 0.44 eV from CCSD(T) for e⁻ + Ru(allyl)I(CO) → RuI(CO) + allyl⁺ + 2 e⁻ (and over 0.35 eV for 4 more thresholds), so the main value is unsure.", "CCSD(T) is unsure, since its triples move it by 0.77 eV for Ru(allyl)I(CO) → RuI(CO) + allyl (and over 0.6 eV for 2 more thresholds).", "The spin–orbit shift, which is only rough for a transition metal's ions, is 0.50 eV for e⁻ + Ru(allyl)I(CO) → Ru(allyl)(CO) + I⁺ + 2 e⁻.", "The methods disagree on the spin of RuI(CO): the doublet is lower in B2GP-PLYP-D3(BJ), by up to 0.02 eV. The relaxed RuI(CO) is taken as the quartet in every method.", "The triplet of Ru(allyl)(CO)⁻ lies too close to its singlet to be sure of its spin.", "The methods disagree on the spin of Ru(allyl)I⁺: the quartet is lower in PBE0-D3(BJ) and r²SCAN-D4, by up to 0.13 eV. The relaxed Ru(allyl)I⁺ is taken as the doublet in every method."]}, "run_times": ["search over shapes, conformers and spins, with the learned potential OrbMol-v2, 3 runs (4 to 12 atoms): 21 to 76 s each on 4 vCPUs (AMD EPYC).", "ωB97X-D3(BJ) relaxations of a neutral species, with its vibrations, and its single points in four functionals and with spin–orbit coupling, and its ions at that structure, its Hartree–Fock orbitals and its dipole in small fields, in PySCF, 3 runs (10 to 12 atoms): 1,178 to 2,944 s each on 8 vCPUs (AMD EPYC, Intel Xeon).", "CCSD(T) in a quadruple-zeta basis, in PySCF, 6 runs (12 atoms): 711 to 7,586 s each on 32 vCPUs (AMD EPYC, Intel Xeon).", "search over the ions' shapes, conformers and spins, with the learned potential OrbMol-v2, 5 runs (4 to 12 atoms): 33 to 87 s each on 4 vCPUs (AMD EPYC).", "ωB97X-D3(BJ) relaxations of a cation, with its vibrations, and its single points in four functionals and with spin–orbit coupling, in PySCF, 3 runs (10 to 12 atoms): 1,134 to 2,020 s each on 8 vCPUs (AMD EPYC, Intel Xeon).", "ωB97X-D3(BJ) relaxations of an anion, with its vibrations, and its single points in four functionals and with spin–orbit coupling, in PySCF, 3 runs (10 to 12 atoms): 1,067 to 3,246 s each on 8 vCPUs (AMD EPYC, Intel Xeon).", "ωB97X-D3(BJ) relaxations of a neutral species, with its vibrations, and its single points in four functionals and with spin–orbit coupling, and its ions at that structure, its Hartree–Fock orbitals and its dipole in small fields, in PySCF, 4 runs (1 to 8 atoms): 21 to 1,315 s each on 4 vCPUs (AMD EPYC, Intel Xeon).", "CCSD(T) in a quadruple-zeta basis, in PySCF, 18 runs (4 to 11 atoms): 335 to 4,104 s each on 16 vCPUs (AMD EPYC, Intel Xeon).", "ωB97X-D3(BJ) relaxations of a cation, with its vibrations, and its single points in four functionals and with spin–orbit coupling, in PySCF, 4 runs (1 to 8 atoms): 26 to 1,329 s each on 4 vCPUs (AMD EPYC).", "ωB97X-D3(BJ) relaxations of an anion, with its vibrations, and its single points in four functionals and with spin–orbit coupling, in PySCF, 3 runs (1 to 8 atoms): 39 to 979 s each on 4 vCPUs (AMD EPYC).", "CCSD(T) in a quadruple-zeta basis, in PySCF, 8 runs (1 to 8 atoms): 7 to 119 s each on 4 vCPUs (AMD EPYC).", "ωB97X-D3(BJ) relaxations of an anion, in PySCF (2 atoms): 14 s on 4 vCPUs (AMD EPYC)."]}